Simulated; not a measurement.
{"formula": "ZnInAlTe2Se2", "space_group": "C2", "property": "Bader charges", "method": {"name": "r²SCAN+rVV10, with Bader's analysis of the density", "program": "our DFT code", "known_error": "In our tests on over 100 crystals, our DFT code's and VASP's mean charges of an element differed by 0.01 e in the median, and by about 0.3 e at most, in perchlorates, where our DFT code's match a calculation with all the electrons."}, "notes": ["A Bader charge is not an oxidation state: in a salt it's usually smaller, and in an alloy it also counts how the atoms share the space.", "Our own script averages the atoms' charges, and gives any maximum of the density on a bond between two like atoms of a non-metal or metalloid to those atoms.", "The values leave out spin–orbit coupling.", "The remaining notes are on the crystal's structure and ground state.", "The gap in r²SCAN+rVV10 is typically 20 to 30% too narrow, by our tests.", "With spin–orbit coupling a gap in r²SCAN+rVV10 is usually too narrow, so it needn't be nearer the real one than the gap without."], "values": {"mean_charges_e": {"Zn": 0.7, "In": 0.96, "Al": 2.1, "Te": -0.83, "Se": -1.05}, "mean_basin_volumes_Å3": {"Zn": 16.1, "In": 22.2, "Al": 7.4, "Te": 41.6, "Se": 35.7}}, "structure": {"cell": {"a": 8.168, "b": 11.757, "c": 5.835, "beta": 134.37}, "sites": [["Zn", "2a", 0, 0, 0], ["In", "2b", 0, 0.7366, 0.5], ["Al", "2a", 0, 0.5028, 0], ["Te", "4c", 0.2158, 0.3672, 0.4944], ["Se", "4c", 0.2385, 0.1186, 0.9668]], "relaxed_in": "r²SCAN+rVV10", "starting_structure": "a calculated one from the Open Quantum Materials Database"}, "ground_state": {"method": "r²SCAN+rVV10", "program": "our DFT code", "energy_above_hull_meV_per_atom": 65, "magnetic_order": "none"}, "run_times": {"this_property": ["Our DFT code, r²SCAN+rVV10 single point with Bader charges (7 atoms, 200 k-points): 32 s on 4 vCPUs (AMD EPYC)."]}}